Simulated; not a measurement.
{"formula": "NdNi12B6", "space_group": "Cmc2_1", "property": "electric field gradients and quadrupole couplings", "method": {"name": "r²SCAN", "program": "our DFT code", "known_error": "In our tests on 74 crystals, 83 quadrupole couplings of various elements lay typically 10% from the measured ones, and within 25% four times in five, though small ones can be far off."}, "notes": ["The gradients are for atoms at rest. Vzz is the tensor's principal value of largest size. A coupling is the size of eQVzz/h, for the isotope's tabulated quadrupole moment Q (Stone, IAEA, INDC(NDS)-0833, 2021). A site's number counts its element's sites in the structure's order.", "In our tests on five metals of lanthanides with 4f in the core, each relaxed in both codes, our DFT code's and VASP's gradients at atoms other than the lanthanide and Pt differed by up to a quarter, and small ones and their asymmetries by more.", "Any hyperfine field from the 4f moments of Nd is left out.", "The remaining notes are on the crystal's structure and ground state.", "Nd is calculated as trivalent, with its 4f electrons held in the core, so their moment and levels are left out. Its PAW file is pslibrary's, regenerated with an added f projector that was set by agreement with VASP."], "caution": "Some of these results are doubtful; see the notes after them.", "values": {"sites": {"Nd": {"Vzz_1e21_V_per_m2": null}, "Ni1": {"Vzz_1e21_V_per_m2": 3.09, "asymmetry": 0.86, "isotope": "61Ni", "quadrupole_coupling_size_MHz": 12.1, "highest_NQR_line_MHz": 6.74}, "Ni2": {"Vzz_1e21_V_per_m2": 2.51, "asymmetry": 0.22, "isotope": "61Ni", "quadrupole_coupling_size_MHz": 9.84, "highest_NQR_line_MHz": 4.96}, "Ni3": {"Vzz_1e21_V_per_m2": 1.73, "asymmetry": 0.98, "isotope": "61Ni", "quadrupole_coupling_size_MHz": 6.76, "highest_NQR_line_MHz": 3.89}, "Ni4": {"Vzz_1e21_V_per_m2": -1.47, "asymmetry": 0.47, "isotope": "61Ni", "quadrupole_coupling_size_MHz": 5.77, "highest_NQR_line_MHz": 2.99}, "Ni5": {"Vzz_1e21_V_per_m2": 2.46, "asymmetry": 0.85, "isotope": "61Ni", "quadrupole_coupling_size_MHz": 9.65, "highest_NQR_line_MHz": 5.38}, "Ni6": {"Vzz_1e21_V_per_m2": 2.74, "asymmetry": 0.56, "isotope": "61Ni", "quadrupole_coupling_size_MHz": 10.7, "highest_NQR_line_MHz": 5.64}, "Ni7": {"Vzz_1e21_V_per_m2": 2.6, "asymmetry": 0.74, "isotope": "61Ni", "quadrupole_coupling_size_MHz": 10.2, "highest_NQR_line_MHz": 5.54}, "B1": {"Vzz_1e21_V_per_m2": 0.64, "asymmetry": 0.49, "Vzz_axis": "at 76° to its shortest bond (to Ni)", "isotope": "11B", "quadrupole_coupling_size_MHz": 0.626, "highest_NQR_line_MHz": 0.326}, "B2": {"Vzz_1e21_V_per_m2": 0.66, "asymmetry": 0.48, "Vzz_axis": "at 73° to its shortest bond (to Ni)", "isotope": "11B", "quadrupole_coupling_size_MHz": 0.647, "highest_NQR_line_MHz": 0.336}, "B3": {"Vzz_1e21_V_per_m2": 0.57, "asymmetry": 0.79, "Vzz_axis": "at 71° to its shortest bond (to Ni)", "isotope": "11B", "quadrupole_coupling_size_MHz": 0.561, "highest_NQR_line_MHz": 0.308}, "B4": {"Vzz_1e21_V_per_m2": 0.63, "asymmetry": 0.39, "Vzz_axis": "at 80° to its shortest bond (to Ni)", "isotope": "11B", "quadrupole_coupling_size_MHz": 0.618, "highest_NQR_line_MHz": 0.317}}}, "structure": {"cell": {"a": 9.51, "b": 7.331, "c": 10.96}, "sites": [["Nd", "4a", 0, 0.1673, -0.0001], ["Ni", "4a", 0, 0.223, 0.3985], ["Ni", "4a", 0, 0.4301, 0.5826], ["Ni", "8b", 0.1325, 0.3272, 0.7635], ["Ni", "8b", 0.1322, 0.3428, 0.2238], ["Ni", "8b", 0.133, 0.0137, 0.2427], ["Ni", "8b", 0.1819, 0.1875, 0.5615], ["Ni", "8b", 0.1909, 0.4653, 0.4313], ["B", "4a", 0, 0.1635, 0.6649], ["B", "4a", 0, 0.4873, 0.3388], ["B", "8b", 0.2061, 0.1923, 0.377], ["B", "8b", 0.2141, 0.4615, 0.6127]], "relaxed_in": "r²SCAN", "starting_structure": "a calculated one from the Materials Project"}, "ground_state": {"method": "r²SCAN", "program": "our DFT code", "energy_above_hull_meV_per_atom": 0, "magnetic_order_without_4f_moments": "none"}, "notes_on_the_results": {"notes": ["In 10²¹ V/m², Vzz comes out as −4.64 (asymmetry 0.06) at Nd. That isn't given as a value, since the 4f electrons are frozen as a round shell, which leaves out their own gradient.", "By Löwdin's projections, B1's p orbital along the axis of Vzz holds 0.91 electrons, and the two across it 0.96 each on average; B2's p orbital along the axis of Vzz holds 0.91 electrons, and the two across it 0.96 each on average; B4's p orbital along the axis of Vzz holds 0.91 electrons, and the two across it 0.97 each on average. These counts move charge from anions to cations, so they compare only between sites with like neighbours, and to about 0.03 electron. In our tests an imbalance of under 0.2 electron followed the gradient poorly.", "The gradient at Ni1, Ni2, Ni3, Ni4, Ni5, Ni6 and Ni7 is less sure than the known error says. In our repeats of gradients over 0.3 × 10²¹ V/m² that passed our other checks, our DFT code's and VASP's sizes differed by over a quarter at 17 of 48 sites of Ni and 12 of 44 of Ir, against 4% of all others.", "At Ni1, Ni2, Ni3, Ni4, Ni5, Ni6 and Ni7, a coarser mesh of k-points may change the gradient by up to a quarter, or by 0.04 × 10²¹ V/m² where it is small.", "Where the asymmetry is near 1, Vzz's sign and axis say little."]}, "run_times": {"this_property": ["Our DFT code, r²SCAN single point with electric field gradients, 2 runs (38 atoms): 56 s (144 k-points) and 3.6 min (288 k-points) on 16 vCPUs.", "Our DFT code, r²SCAN single point (38 atoms, 256 k-points): 2.2 min on 16 vCPUs (AMD EPYC).", "Together these used 1.8 vCPU-hours."]}}